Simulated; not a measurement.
{"formula": "Ti6Os7Al16", "space_group": "Fm-3m", "property": "relaxed structure and formation energy", "method": {"name": "r²SCAN", "program": "dft", "known_error": "On alloys and other crystals with few anions or none in our tests, it missed measured formation enthalpies by 0.05 eV per atom and volumes by 1.5% on average. Its competing phases and elements may have used any of our builds. Put on one zero, their energies agreed within 0.13 meV per atom in nine of ten, but about one magnetic run in fifty ended in another state."}, "notes": ["A learned potential took the relaxation's first steps, and DFT finished it. No distortion of lower symmetry was looked for, except any that an order of spins or orbitals brings, so the crystal may be unstable against one.", "The values with spin–orbit coupling rest on a further run, with no atom moved and the spins started along c. All the others leave it out.", "The hull is built from a list of measured and predicted phases of these elements, in the same method. Most of those were relaxed by a learned potential and then loosely by DFT, which in a few left the potential's cell as it was.", "In our tests the cohesive energies of 22 transition metals missed by 0.4 eV per atom on average, and a compound carries its elements' errors in proportion.", "The states at the Fermi level are averaged over about 0.1 eV.", "A label such as Os1 counts that element's sites, in the structure's order.", "The formation energy is relative to ω-Ti (lower in r²SCAN than its usual form), hcp Os and fcc Al.", "Our list of phases has no other structure of this formula, so none was compared."], "caution": "Some of these results are doubtful; see the notes after them.", "structure": {"cell": {"a": 12.12}, "sites": [["Ti", "24e", 0.284, 0, 0], ["Os", "4a", 0, 0, 0], ["Os", "24d", 0, 0.25, 0.25], ["Al", "32f", 0.1206, 0.1206, 0.1206], ["Al", "32f", 0.3424, 0.3424, 0.3424]], "relaxed_in": "r²SCAN", "before_relaxation": {"source": "a calculated one from the Materials Project", "space_group": "Fm-3m", "cell": {"a": 12.187}, "sites": [["Ti", "24e", 0.2801, 0, 0], ["Os", "4a", 0, 0, 0], ["Os", "24d", 0, 0.25, 0.25], ["Al", "32f", 0.1212, 0.1212, 0.1212], ["Al", "32f", 0.3447, 0.3447, 0.3447]]}}, "values": {"formation_energy_eV_per_atom": -0.518, "energy_above_hull_meV_per_atom": 92, "cohesive_energy_eV_per_atom": 5.43, "band_gap_eV": 0.0, "states_at_fermi_level_per_eV_per_atom": 0.55, "unenhanced_sommerfeld_coefficient_mJ_per_K2_per_mol_of_atoms": 1.29, "density_g_per_cm3": 7.65, "volume_Å3_per_atom": 15.35, "magnetic_order": "antiferromagnetic", "kind_of_order_is_decided_in_this_method": true, "net_moment_μB_per_formula_unit": 0.0, "formation_energy_with_spin_orbit_eV_per_atom": -0.514, "band_gap_with_spin_orbit_eV": 0.0, "states_at_fermi_level_with_spin_orbit_per_eV_per_atom": 0.52, "dimensions_of_bonding": 3, "is_polar": false, "nearest_neighbours_Å": {"Os–Al": 2.48, "Ti–Al": 2.79}, "neighbours": {"Ti": "8 Al (4 at 2.79 and 4 at 2.86 Å) and 4 Os at 3.06 Å", "Os1": "8 Al at 2.53 Å [cube]", "Os2": "8 Al (4 at 2.48 and 4 at 2.66 Å) and 4 Ti at 3.06 Å", "Al1": "4 Os (1 at 2.53 and 3 at 2.66 Å), 6 Al (3 at 2.76 and 3 at 2.92 Å) and 3 Ti at 2.86 Å", "Al2": "3 Os at 2.48 Å, 6 Al (3 at 2.76 and 3 at 3.17 Å) and 3 Ti at 2.79 Å [distorted icosahedron]"}, "shortest_distances_of_other_pairs_Å": {"Ti–Ti": 3.7}, "lowest_mixture_of_other_formulas": [{"formula": "Ti8Os7Al15", "space_group": "Imm2", "share_of_atoms": 0.69, "formation_energy_eV_per_atom": -0.617, "structure_is_by_analogy": true}, {"formula": "OsAl2", "space_group": "I4/mmm", "share_of_atoms": 0.241, "formation_energy_eV_per_atom": -0.632, "structure_is_from": "the Materials Project"}, {"formula": "TiAl2", "space_group": "I4_1/amd", "share_of_atoms": 0.069, "formation_energy_eV_per_atom": -0.471, "structure_is_from": "the Materials Project"}], "energy_above_that_mixture_meV_per_atom": 92}, "notes_on_the_results": {"notes": ["The relaxed crystal is itself among the listed phases, one from the Materials Project, and the Materials Project or the COD lists a sample in its space group.", "Only some starts reach its moments, and DFT often gives such a metal moments that the real one lacks, so this one's may not be real.", "In its magnetic order, a distortion strains the crystal by up to 0.3% and shifts atoms by up to 0.01 Å, which is averaged out in the structure that is given."]}, "run_times": {"relaxation_and_ground_state": ["The learned potential PET-MAD, first guess at the structure, which DFT may not use (29 atoms): 12 s on 4 vCPUs (AMD EPYC).", "r²SCAN single point, 6 runs (29 atoms): from 11 s (4×4×4 k-mesh, light settings) to 27 s (3×3×3 k-mesh, spin-polarised) on 4 vCPUs (AMD EPYC), summing to 2.2 min.", "r²SCAN single point, 15 runs (spin-polarised): from 17 s (29 atoms, 4×4×4 k-mesh, light settings) to 75 s (58 atoms, 108 k-points) on 16 vCPUs (AMD EPYC), summing to 7.2 min.", "r²SCAN relaxation, 4 runs (spin-polarised): from 22 s (29 atoms, 5×5×5 k-mesh, 4 steps) to 2.3 min (58 atoms, 108 k-points, 5 steps) on 16 vCPUs (AMD EPYC), summing to 3.8 min.", "r²SCAN single point with band energies (58 atoms, 108 k-points, bands at 39 k-points, spin-polarised): 1.8 min on 16 vCPUs (AMD EPYC).", "r²SCAN single point with density of states (58 atoms, 32 k-points, 256-point k-mesh for the density of states, spin-polarised): 69 s on 16 vCPUs (AMD EPYC).", "r²SCAN+SOC single point with density of states (58 atoms, 32 k-points, 256-point k-mesh for the density of states): 4.2 min on 16 vCPUs (AMD EPYC).", "Together these used 5.0 vCPU-hours."]}}